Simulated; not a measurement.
{"formula": "VNi6", "space_group": "R-3m", "property": "magnetic ground state among collinear orders", "method": {"name": "r²SCAN", "program": "dft", "known_error": "On metals of V to Ni other than oxides and halides in our tests, it told rightly whether a magnet has a net moment or is an antiferromagnet in 82 of 96, made strong magnets' net moments 14% too large on average, and gave moments to 13 of 22 that have no magnetic order. Its competing phases and elements may have used any of our builds. Put on one zero, their energies agreed within 0.13 meV per atom in nine of ten, but about one magnetic run in fifty ended in another state."}, "values": {"magnetic_order": "none", "kind_of_order_is_decided_in_this_method": true, "net_moment_μB_per_formula_unit": 0.0}, "structure": {"cell": {"a": 3.933, "c": 16.836}, "sites": [["V", "3a", 0, 0, 0], ["Ni", "6c", 0, 0, 0.142], ["Ni", "6c", 0, 0, 0.2876], ["Ni", "6c", 0, 0, 0.431]], "relaxed_in": "r²SCAN", "starting_structure": "a calculated one from the Alexandria database"}, "ground_state": {"method": "r²SCAN", "program": "dft", "energy_above_hull_meV_per_atom": 117}, "notes_on_the_results": {"notes": ["No lower state came from starting with parallel or opposed spins. The first, coarse run had moments, which died in the relaxation."]}}